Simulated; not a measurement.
{"formula": "Ba(O2)3", "space_group": "C2/c", "property": "band gap", "method": {"name": "HSE06, without phonons or spin–orbit coupling", "program": "dft", "known_error": "We have no test on such magnets, and in our tests on 44 magnetic insulators of 3d metals HSE06 missed the measured gap by 0.7 eV on average."}, "notes": ["The least direct gap is taken within one spin.", "Coordinates of k are in the reciprocal axes of the conventional cell.", "The remaining notes are on the crystal's structure and ground state.", "r²SCAN can choose the wrong magnetic order, or give one to a crystal that really has none."], "caution": "The crystal's structure or ground state is in some doubt; see the notes after the results.", "values": {"band_gap_eV": 1.24, "gap_type": "indirect", "valence_top_at": "zone-boundary point k = (1, 0, 0)", "conduction_bottom_at": "Γ", "least_direct_gap_eV": 1.3, "least_direct_gap_at": "Γ", "sizes_of_the_largest_moments_within_atomic_spheres_μB": {"O": 0.47}}, "structure": {"cell": {"a": 9.587, "b": 5.94, "c": 8.001, "beta": 91.49}, "sites": [["Ba", "4e", 0, 0.2202, 0.25], ["O", "8f", 0.0429, 0.4344, 0.9582], ["O", "8f", 0.1601, 0.0601, 0.533], ["O", "8f", 0.2083, 0.1531, 0.6643]], "relaxed_in": "r²SCAN", "starting_structure": "a calculated one from the Materials Project"}, "ground_state": {"method": "r²SCAN", "program": "dft", "energy_above_hull_meV_per_atom": 76, "band_gap_eV": 0.48, "magnetic_order": "ferromagnetic"}, "notes_on_the_results": {"notes": ["Both edges belong to the minority spin.", "The remaining notes are on the crystal's structure and ground state.", "Another structure of this formula, one from the Materials Project in space group Pbca, lies 5 meV per atom below the crystal."]}, "run_times": {"this_property": ["HSE06 single point with band energies (14 atoms, 36 k-points, bands at 4 k-points, spin-polarised): 2.0 min on 16 vCPUs (AMD EPYC)."]}}